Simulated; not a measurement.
{"formula": "AgVO3", "space_group": "C2/c", "property": "Bader charges", "method": {"name": "r²SCAN, with Bader's analysis of the density", "program": "our DFT code", "known_error": "In our tests on over 100 crystals, our DFT code's and VASP's mean charges of an element differed by 0.01 e in the median, and by about 0.3 e at most, in perchlorates, where our DFT code's match a calculation with all the electrons."}, "notes": ["Sites are numbered by element in the order of the structure's list, and are given only where an element's atoms differ by 0.05 e or more.", "A Bader charge is not an oxidation state: in a salt it's usually smaller, and in an alloy it also counts how the atoms share the space.", "Our own script averages the atoms' charges, and gives any maximum of the density on a bond between two like atoms of a non-metal or metalloid to those atoms.", "The remaining notes are on the crystal's structure and ground state.", "A crystal with this formula and space group has been made, but this one began from another, predicted structure, and needn't have the same arrangement of atoms.", "r²SCAN puts Cu's and Ag's filled d levels too high, so such a compound's gap is typically 0.8 to 1.5 eV too narrow, and can close."], "structure": {"cell": {"a": 10.722, "b": 9.979, "c": 5.77, "beta": 110.76}, "sites": [["Ag", "4e", 0, 0.0883, 0.25], ["Ag", "4e", 0, 0.7588, 0.25], ["V", "8f", 0.185, 0.4167, 0.234], ["O", "8f", 0.1306, 0.2628, 0.1414], ["O", "8f", 0.1314, 0.4674, 0.48], ["O", "8f", 0.1491, 0.0815, 0.6573]], "relaxed_in": "r²SCAN", "starting_structure": "a calculated one from the Alexandria database"}, "values": {"mean_charges_e": {"Ag": 0.79, "V": 2.25, "O": -1.01}, "charges_of_unlike_sites_e": {"Ag1": 0.82, "Ag2": 0.76, "O1": -0.97, "O2": -1.1, "O3": -0.97}, "mean_basin_volumes_Å3": {"Ag": 18.4, "V": 7.7, "O": 15.3}}, "ground_state": {"method": "r²SCAN", "program": "our DFT code", "energy_above_hull_meV_per_atom": 5, "magnetic_order": "none"}, "notes_on_the_results": {"notes": ["The remaining notes are on the crystal's structure and ground state.", "The crystal lies 5 meV per atom above another structure of this formula, one from the Materials Project in space group Cm."]}, "run_times": {"this_property": ["Our DFT code, r²SCAN single point with Bader charges (20 atoms, 144 k-points): 8 s on 16 vCPUs (AMD EPYC)."]}}